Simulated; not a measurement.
{"formula": "MgCu2", "space_group": "Fd-3m", "property": "a first look at the mean thermal expansion and, from orthorhombic up, each axis's", "method": {"name": "quasi-harmonic phonons in a learned potential, starting from the crystal as relaxed in r²SCAN", "program": "the learned potential PET-OMAD", "settings": {"potential": "PET-OMAD"}, "run_in": "PET-OMAD", "by_quantity": ["bulk modulus: PET-OMAD, Reuss's bound at 300 K, on a structure that the potential relaxed and DFT didn't", "Grüneisen parameter, linear thermal expansion: PET-OMAD, quasi-harmonic to first order, on a structure that the potential relaxed and DFT didn't, at 300 K", "heat capacity: PET-OMAD, quasi-harmonic to first order, at constant pressure, on a structure that the potential relaxed and DFT didn't, at 300 K", "mean linear thermal expansion: PET-OMAD, quasi-harmonic to first order, on a structure that the potential relaxed and DFT didn't"], "in_general": "The potential, not DFT, relaxes the crystal, whose phonons are calculated with it pulled and pushed. Grüneisen's relation gives the expansion, at the volume of 0 K. A potential's phonons can change erratically with strain. Which axis expands most is often wrong. The potential gives the forces and stresses. Our own scripts relax the crystal and take its compliance and force constants by finite differences, phonopy interpolates those, and the scripts sum over the modes.", "caveats": ["This first-order formula was chosen here over the full quasi-harmonic one because it matched measured expansions better, and this crystal may have been among those compared."]}, "structure": {"origin_choice": 2, "cell": {"a": 6.957}, "sites": [["Mg", "8a", 0.125, 0.125, 0.125], ["Cu", "16d", 0.5, 0.5, 0.5]], "relaxed_in": "r²SCAN", "starting_structure": "a measured one from the Crystallography Open Database"}, "values": {"mean_linear_thermal_expansion_at_300_K_by_a_learned_potential_in_10⁻⁶/K": 17.5, "mean_linear_thermal_expansion_from_300_to_1000_K_by_a_learned_potential_in_10⁻⁶/K": 18.4, "mean_Grüneisen_parameter_at_300_K_by_a_learned_potential": 1.75, "thermal_pressure_coefficient_at_300_K_by_a_learned_potential_in_MPa/K": 4.86, "Reuss_bulk_modulus_at_300_K_by_a_learned_potential_in_GPa": "88.8 (and 94.7 at 0 K without vibrations)", "heat_capacity_at_constant_pressure_at_300_K_by_a_learned_potential_in_J/(K·mol_of_atoms)": 24.1, "thermal_expansion_along_a_at_300_K_by_a_learned_potential_in_10⁻⁶/K": 17.5, "thermal_expansion_along_b_at_300_K_by_a_learned_potential_in_10⁻⁶/K": 17.5, "thermal_expansion_along_c_at_300_K_by_a_learned_potential_in_10⁻⁶/K": 17.5}, "notes_on_the_results": {"notes": ["Thermal expansion, quasi-harmonic to first order, in the learned potential PET-OMAD, which learned PBEsol. The potential itself relaxed the crystal, to 13.89 Å³ per atom, and every value here is for that structure, which DFT didn't relax. The phonons are on a dense mesh, with the crystal pulled and pushed a little. It leaves out electrons, spins, defects, melting and other changes of phase, and any anharmonicity beyond the modes' shift with strain.", "At 300 K the mean linear coefficient is 17.5 × 10⁻⁶/K. The mean coefficient is 11.1 at 100 K, 16.2 at 200 K, 18.1 at 400 K, 18.3 at 500 K, 18.5 at 700 K and 18.6 at 1000 K, and averages 18.4 from 300 to 1000 K. The modes and the stiffness are kept as at 0 K, so a real crystal's coefficient usually rises further when hot.", "At 300 K the coefficient is the mean Grüneisen parameter, 1.75, times the heat capacity, 2.78 J/(K cm³), over three times the bulk modulus, 92.3 GPa by Reuss's bound, all at the volume that zero-point motion gives at 0 K. The first two multiply to the thermal pressure coefficient, by which the pressure rises at fixed volume: 4.86 MPa/K.", "The lowest third of the modes, at 105 cm⁻¹ on average and with 94% of their kinetic energy on Cu, have a Grüneisen parameter of 1.34, and add 4.7 × 10⁻⁶/K to the mean coefficient. For the middle third (168 cm⁻¹, 59% on Cu) those are 1.98 and 6.7, and for the highest (241 cm⁻¹, 53% on Mg) 1.95 and 6.2.", "Zero-point motion changes the static crystal's volume by +0.72%, and warming to 300 K by a further +1.08%. That takes the bulk modulus from the static crystal's 94.7 GPa to 88.8. The heat capacity at 300 K is 23.5 J/(K·mol of atoms) at constant volume, and 24.1 at constant pressure."]}, "run_times": {"this_calculation": ["The learned potential PET-OMAD, relaxation (6 atoms): 10 s on 4 vCPUs (AMD EPYC).", "The learned potential PET-OMAD, relaxation, and quasi-harmonic phonons in supercells (6-atom unit cell): 44 s on 4 vCPUs (AMD EPYC).", "Together these used 3.6 vCPU-minutes."]}}